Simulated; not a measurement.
{"formula": "HoCoGa5", "space_group": "P4/mmm", "property": "plasma frequency and Fermi velocity", "method": {"name": "r²SCAN", "program": "Our DFT code and BoltzTraP2 26.3.1", "known_error": "In our tests on 28 metals, its plasma frequencies missed the measured ones by 13% in the median and were mostly too high, most of all in the magnets Fe and FeSn, at 1.7 and 2.6 times the measured."}, "notes": ["BoltzTraP2 interpolated the bands from 405 irreducible k-points. The sums over the Fermi surface are at 300 K, without spin–orbit coupling. The plasma frequency is Drude's, unscreened. All electrons are taken to have one mean free path λ, which isn't calculated. Correlations that make electrons heavier are left out.", "The remaining notes are on the crystal's structure and ground state.", "Ho is calculated as trivalent, with its 4f electrons held in the core, so their moment and levels are left out. Its PAW file is pslibrary's, regenerated with an added f projector that was set by agreement with VASP."], "values": {"plasma_frequency_eV": 4.8, "rms_fermi_velocity_1e5_m_per_s": 7.59, "resistivity_times_mean_free_path_1e-16_ohm_m2": 16.7, "lowest_plasma_frequency_eV": 3.62, "highest_plasma_frequency_eV": 5.3, "resistivity_times_mean_free_path_along_best_axis_1e-16_ohm_m2": 13.8, "resistivity_times_mean_free_path_along_worst_axis_1e-16_ohm_m2": 28.1}, "structure": {"cell": {"a": 4.171, "c": 6.736}, "sites": [["Ho", "1a", 0, 0, 0], ["Co", "1b", 0, 0, 0.5], ["Ga", "1c", 0.5, 0.5, 0], ["Ga", "4i", 0, 0.5, 0.311]], "relaxed_in": "r²SCAN", "starting_structure": "a calculated one from the Materials Project"}, "ground_state": {"method": "r²SCAN", "program": "our DFT code", "energy_above_hull_meV_per_atom": 0, "magnetic_order_without_4f_moments": "none"}, "notes_on_the_results": {"notes": ["The plasma frequency is 5.30 eV in the ab plane and 3.62 along c, with a root mean square of 4.80. On their own k-mesh, these sums have 0.26 states per eV and atom at the Fermi level.", "The resistivity times λ is 13.8 × 10⁻¹⁶ Ω m² in the ab plane and 28.1 along c, with a harmonic mean of 16.7."]}, "run_times": {"this_property": ["Our DFT code, r²SCAN single point with band energies, 2 runs (7 atoms, 384 k-points): 11 s (bands at 75 k-points) and 15 s (bands at 168 k-points) on 4 vCPUs (AMD EPYC).", "Our DFT code, r²SCAN single point with band energies, 3 runs (7 atoms, 384 k-points): from 9 s (bands at 405 k-points) to 12 s (bands at 320 k-points) on 16 vCPUs (AMD EPYC), summing to 30 s.", "BoltzTraP2, band interpolation and Boltzmann transport, 3 runs (7 atoms, 5 bands): from 7 s (168 irreducible k-points) to 10 s (405 irreducible k-points) on 4 vCPUs (AMD EPYC), summing to 25 s.", "Together these used 11 vCPU-minutes."]}}